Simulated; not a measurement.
{"formula": "V6MoCr5", "space_group": "Cmmm", "property": "Bader charges", "method": {"name": "r²SCAN, with Bader's analysis of the density", "program": "our DFT code", "known_error": "In our tests on over 100 crystals, our DFT code's and VASP's mean charges of an element differed by 0.01 e in the median, and by about 0.3 e at most, in perchlorates, where our DFT code's match a calculation with all the electrons."}, "notes": ["Sites are numbered by element in the order of the structure's list, and are given only where an element's atoms differ by 0.05 e or more.", "A Bader charge is not an oxidation state: in a salt it's usually smaller, and in an alloy it also counts how the atoms share the space.", "Our own script averages the atoms' charges, and gives any maximum of the density on a bond between two like atoms of a non-metal or metalloid to those atoms.", "Electrons between the atoms, as in an electride, count as an atom's unless the density has a maximum there.", "The remaining notes are on the crystal's structure and ground state.", "r²SCAN puts the magnetic metals Cr, Fe and Co too low in energy beside many of their compounds, so one that has been made can seem unstable, most of all where that element is among its competing phases.", "r²SCAN can give a metal moments that are too large, or that the real one lacks, and can choose the wrong order."], "values": {"mean_charges_e": {"V": 0.49, "Mo": -0.95, "Cr": -0.39}, "charges_of_unlike_sites_e": {"Cr1": -0.37, "Cr2": -0.34, "Cr3": -0.45}, "mean_basin_volumes_Å3": {"V": 11.4, "Mo": 18.3, "Cr": 13.9}}, "structure": {"cell": {"a": 4.188, "b": 12.595, "c": 5.929}, "sites": [["V", "4k", 0, 0, 0.2543], ["V", "8n", 0, 0.3321, 0.2529], ["Mo", "2b", 0.5, 0, 0], ["Cr", "2c", 0.5, 0, 0.5], ["Cr", "4i", 0, 0.1702, 0], ["Cr", "4j", 0, 0.167, 0.5]], "relaxed_in": "r²SCAN", "starting_structure": "a calculated one from the Alexandria database"}, "ground_state": {"method": "r²SCAN", "program": "our DFT code", "energy_above_hull_meV_per_atom": 56, "magnetic_order": "ferrimagnetic"}, "run_times": {"this_property": ["Our DFT code, r²SCAN single point with Bader charges (12 atoms, 560 k-points, spin-polarised): 57 s on 16 vCPUs (AMD EPYC)."]}}